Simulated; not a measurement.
{"formula": "Ag4BiF7", "space_group": "C2/m", "property": "Bader charges", "method": {"name": "r²SCAN+rVV10, with Bader's analysis of the density", "program": "our DFT code", "known_error": "In our tests on over 100 crystals, our DFT code's and VASP's mean charges of an element differed by 0.01 e in the median, and by about 0.3 e at most, in perchlorates, where our DFT code's match a calculation with all the electrons."}, "notes": ["Sites are numbered by element in the order of the structure's list, and are given only where an element's atoms differ by 0.05 e or more.", "A Bader charge is not an oxidation state: in a salt it's usually smaller, and in an alloy it also counts how the atoms share the space.", "Our own script averages the atoms' charges, and gives any maximum of the density on a bond between two like atoms of a non-metal or metalloid to those atoms.", "The values leave out spin–orbit coupling.", "The remaining notes are on the crystal's structure and ground state.", "r²SCAN+rVV10 puts Cu's and Ag's filled d levels too high, so such a compound's gap is typically 1 to 2 eV too narrow, and can close."], "caution": "The crystal's structure or ground state is in some doubt; see the notes after the results.", "structure": {"cell": {"a": 15.669, "b": 4.375, "c": 5.393, "beta": 99.38}, "sites": [["Ag", "4i", 0.2777, 0, 0.7978], ["Ag", "4i", 0.4029, 0, 0.4409], ["Bi", "2a", 0, 0, 0], ["F", "2b", 0, 0.5, 0], ["F", "4i", 0.0744, 0, 0.3921], ["F", "4i", 0.1284, 0, 0.876], ["F", "4i", 0.2583, 0, 0.2937]], "relaxed_in": "r²SCAN+rVV10", "starting_structure": "a calculated one from the Alexandria database"}, "values": {"mean_charges_e": {"Ag": 0.75, "Bi": 2.24, "F": -0.75}, "charges_of_unlike_sites_e": {"F1": -0.79, "F2": -0.73, "F3": -0.76, "F4": -0.72}, "mean_basin_volumes_Å3": {"Ag": 19.0, "Bi": 16.1, "F": 12.9}}, "ground_state": {"method": "r²SCAN+rVV10", "program": "our DFT code", "energy_above_hull_meV_per_atom": 152, "magnetic_order": "none"}, "notes_on_the_results": {"notes": ["The remaining notes are on the crystal's structure and ground state.", "The crystal's relaxation moved far from the starting structure.", "The crystal's strongest bonds, judged by their lengths, formed layers before its relaxation, and now form a three-dimensional network."]}, "run_times": {"this_property": ["Our DFT code, r²SCAN+rVV10 single point with Bader charges (12 atoms, 240 k-points): 9 s on 16 vCPUs (AMD EPYC)."]}}